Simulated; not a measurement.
{"formula": "ScMgZrIn", "space_group": "Pmmm", "property": "plasma frequency and Fermi velocity", "method": {"name": "r²SCAN", "program": "The DFT code and BoltzTraP2 26.3.1", "known_error": "In our tests on 28 metals, its plasma frequencies missed the measured ones by 13% in the median and were mostly too high, most of all in the magnets Fe and FeSn, at 1.7 and 2.6 times the measured."}, "notes": ["BoltzTraP2 interpolated the bands from 512 irreducible k-points. The sums over the Fermi surface are at 300 K, without spin–orbit coupling. The plasma frequency is Drude's, unscreened. All electrons are taken to have one mean free path λ, which isn't calculated. Correlations that make electrons heavier are left out.", "These are the figures of the magnetic order that is given, and can change much with that order.", "The remaining notes are on the crystal's structure and ground state.", "r²SCAN can give a metal moments that are too large, or that the real one lacks, and can choose the wrong order."], "caution": "The crystal's structure or ground state is in some doubt; see the notes after the results.", "values": {"plasma_frequency_eV": 3.56, "rms_fermi_velocity_1e5_m_per_s": 4.83, "resistivity_times_mean_free_path_1e-16_ohm_m2": 19.5, "lowest_plasma_frequency_eV": 1.98, "highest_plasma_frequency_eV": 4.3, "resistivity_times_mean_free_path_along_best_axis_1e-16_ohm_m2": 13.5, "resistivity_times_mean_free_path_along_worst_axis_1e-16_ohm_m2": 54.8}, "structure": {"cell": {"a": 4.417, "b": 4.452, "c": 4.519}, "sites": [["Sc", "1a", 0, 0, 0], ["Mg", "1f", 0.5, 0.5, 0], ["Zr", "1g", 0, 0.5, 0.5], ["In", "1d", 0.5, 0, 0.5]], "relaxed_in": "r²SCAN", "starting_structure": "a calculated one from the Alexandria database"}, "ground_state": {"method": "r²SCAN", "program": "dft", "energy_above_hull_meV_per_atom": 19, "magnetic_order": "antiferromagnetic", "kind_of_order_is_decided_in_this_method": false}, "notes_on_the_results": {"notes": ["The plasma frequency is 4.30 eV along c, 3.96 along b and 1.98 along a, with a root mean square of 3.56. On their own k-mesh, these sums have 0.46 states per eV and atom at the Fermi level.", "The resistivity times λ is 13.5 × 10⁻¹⁶ Ω m² along c, 16.3 along b and 54.8 along a, with a harmonic mean of 19.5.", "The remaining notes are on the crystal's structure and ground state.", "The magnetic order is undecided, since the lowest states are too close to rank with confidence."]}, "run_times": {"this_property": ["r²SCAN single point with band energies, 5 runs (8 atoms, 1,210 k-points, spin-polarised): from 23 s (bands at 90 k-points) to 33 s (bands at 512 k-points) on 16 vCPUs (AMD EPYC), summing to 2.2 min.", "BoltzTraP2, band interpolation and Boltzmann transport, 3 runs (8 atoms, 14 bands): from 5 s (90 irreducible k-points) to 6 s (512 irreducible k-points) on 4 vCPUs (Intel Xeon), summing to 16 s.", "Together these used 37 vCPU-minutes."]}}